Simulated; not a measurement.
{"formula": "FeP2", "space_group": "Pnnm", "property": "point defect", "of": {"defect": "Se on P's site"}, "method": {"name": "r²SCAN supercell at one k-point, searched from several starting structures in PBEsol, corrected for its size, and set against HSE06's band edges", "program": "VASP 6.6.1, with our DFT code for the band edges and the permittivity, and pydefect 0.10.1 for the correction"}, "notes": ["Charges from +1 to −1 were calculated, in a supercell of 72 atoms whose images lie 9.9 Å apart. There, at one mean-value k-point, away from Γ, VASP relaxed eleven defect structures with PBEsol, and then, with r²SCAN, the best at each charge that the defect held. A relaxation stops, often at its first step in the second functional, once it is predicted to gain under 4 meV more in the first or 8 meV in the second, and that gain is counted. One that runs out of steps may have up to 50 meV left. The size correction (after Kumagai and Oba) uses a static permittivity of 27 to 37 by axis.", "Only the nearest neighbours are listed, so longer bonds may be left out. HSE06 may make the gap of a non-magnetic compound of Fe far too wide, as it does pyrite's by over 1 eV, so levels may lie nearer one edge or both than is given. The edges' error also passes into the formation energies of charged states, and of those with a shallow or localised carrier."], "caution": "Some of these results are doubtful; see the notes after them.", "values": {"host_band_gap_eV": 1.57, "stable_charges": [1, 0], "further_charges_may_be_stable": true, "transition_levels": [{"charges": "+1/0", "above_valence_band_eV": null, "below_conduction_band_eV": null}], "formation_energy_with_fermi_level_at_valence_band_top_eV": {"+1": -0.46, "0": null}, "formation_energy_with_fermi_level_in_mid_gap_eV": 0.33, "growth_for_these_energies": {"favours_the_defect": "most", "chemical_potentials_from_elements_at_0_K_eV": {"Se": -0.11, "P": -0.23}, "in_equilibrium_with": ["solid FeP₄ from the Materials Project", "solid Fe₄Se₅ from our own calculations"]}}, "structure": {"cell": {"a": 4.928, "b": 5.633, "c": 2.718}, "sites": [["Fe", "2a", 0, 0, 0], ["P", "4g", 0.1713, 0.3692, 0]], "relaxed_in": "r²SCAN", "starting_structure": "a calculated one from the Materials Project"}, "ground_state": {"method": "r²SCAN", "program": "our DFT code", "energy_above_hull_meV_per_atom": 0, "magnetic_order": "none"}, "notes_on_the_results": {"notes": ["Aligned by the mean electrostatic potential, HSE06's valence-band top lies 0.52 eV below r²SCAN's, and its conduction-band bottom 0.40 eV above r²SCAN's, whose gap is 0.65 eV with the supercell's settings. Unless it is said below, a deep level stays put while those edges move, so its depth changes by that edge's shift.", "The level (+1/0) isn't settled: at a charge of 0, not every starting structure settled in the search for a distortion that traps its electron. It isn't known whether the defect can turn negative.", "At a charge of +1, it has 3 Fe at 2.27 to 2.30 Å and 3 P at 2.35 to 2.79 Å, where P had 3 Fe at 2.24 Å and 3 P at 2.24 to 2.72 Å.", "At a charge of −1 the extra electrons spread widely from each of the search's usual starting structures that settled in PBEsol, whose conduction band lies too low. So four distorted starting structures were relaxed again at a k-point where that band lies 0.29 eV higher. None gave a settled structure with those electrons localised in the gap. A DX centre isn't ruled out.", "These further numbers aren't settled. With a calculated band mass of 1.2 free-electron masses, a hydrogen-like model would bind the electron at a charge of 0 by roughly 0.018 eV.", "These numbers aren't settled, and are only for information. With the Fermi level at the valence-band top, the formation energy came out at 1.09 eV or less at a charge of 0. A bound isn't a run's energy, but that of the next charge with a weakly bound carrier added.", "With the Fermi level less than 0.46 eV above the valence-band top its energy is below zero, so it would form until it had pushed the Fermi level back.", "The remaining notes are on the crystal's structure and ground state.", "At its size, the gap in r²SCAN is typically 20 to 40% too narrow, by our tests, and can be under half the real one."], "on_the_method": {"known_error": "Twenty donors' levels were 0.15 eV from measured ones on average, but the seven deeper than 0.1 eV were 0.4 off and the worst 1.4; formation energies were 0.5 eV off for Schottky and Frenkel pairs, nearly all in halides, and a like calculation of neutral oxygen vacancies was 0.8 eV off."}}, "run_times": {"this_property": ["Our DFT code, r²SCAN single point (6 atoms, 108 k-points): 5 s on 4 vCPUs (AMD EPYC).", "Our DFT code, HSE06 single point with band energies (6 atoms, 250 k-points, bands at 5 k-points): 66 s on 16 vCPUs (AMD EPYC).", "Our DFT code, r²SCAN single point with band energies (6 atoms, 270 k-points, bands at 4 k-points): 5 s on 4 vCPUs (AMD EPYC).", "Our DFT code, r²SCAN DFPT Γ-point phonons, permittivity and Born charges with their ground state (6 atoms, 320 k-points, further k-points of its own for the field's response): 24 s on 16 vCPUs (AMD EPYC).", "pydefect, finite-size charge corrections, 9 runs: 2 s each on 4 vCPUs (AMD EPYC), summing to 18 s.", "Its runs, timed or not, include those on the perfect crystal, and any on an element, but not those behind its hull of competing phases."]}}